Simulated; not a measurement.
{"title": "Selective deposition: binding and first reactions of HfCp₂Cl₂ [dichlorobis(cyclopentadienyl)hafnium] on bare W(110)", "notation": "A star marks what is bound to the surface. Cp is cyclopentadienyl.", "series": [{"series": "Selective deposition: HfCp₂Cl₂ [dichlorobis(cyclopentadienyl)hafnium] on each surface", "what_changes": "the surface"}, {"series": "Selective deposition: each precursor on bare W(110)", "what_changes": "the precursor"}], "method": {"slab": "The slab was cut from the bulk crystal, with 4 atomic layers. The lowest 2 are held at the bulk's places. For this record DFT relaxed all but the 32 held atoms of the slab's 64 (W₆₄), in a periodic cell of 10.95 by 10.95 Å at 109° (1.13 nm²) that is 27.5 Å high.", "dft": "Plane-wave PAW DFT, with a cutoff of 510 eV (around which the plane waves fade out), a 3×3 mesh of k-points centred on Γ, Gaussian smearing of 0.2 eV and a dipole correction. Each gas is one molecule in a box, at the same cutoff. Structures were converged on r²SCAN+rVV10's own forces, to 0.03 eV/Å unless a doubt says otherwise, by our optimiser, in which a learned potential only chooses the next point. Each energy is then a single point with a search for lower electronic states, magnetic ones included. The values in optB88-vdW, rev-vdW-DF2 and RPBE are such single points on r²SCAN+rVV10's structures, and not those methods' own minima or saddles. RPBE has no dispersion term, so can put a state that dispersion binds, as it does a large adsorbed molecule, far too high.", "search_for_poses": "Poses of the whole molecule were proposed by the learned potential PET-MAD-S 1.6.0 and another learned potential, from 240 starts and by brief heating. DFT relaxed 7 of the lowest. The bound state is the lowest that stayed whole, of those and of the reactions' own starts, and a lower one may exist.", "search_for_reactions": "The sorts of reaction were chosen by rule, from the molecule's groups and the face's sites. Each was searched with the potential PET-MAD (PET-MAD-S 1.6, learned from r²SCAN without spin), with D3(BJ) added, from many docked starts at a few sites of each kind and from the lowest poses, by climbing from half-made bonds and by driving them. DFT followed the likeliest paths of the likeliest sorts, going by their tops and by how firmly their products are held. A product is its own path's, and a lower one may lie at another site. A saddle has a negative curvature in DFT, and was followed down on both sides. No barrier was searched for between the gas, the bound state and a path's own start. A lower path, or another reaction altogether, may exist.", "warnings": "The optimiser's points go through the program's interface for dynamics, which can warn of a trajectory's energy whenever the search jumps to an unrelated structure. A real change of electronic state at a given structure shows against its single point, and is then listed as a doubt.", "states": "All of these are r²SCAN+rVV10's, unless a key names another method. An atom's number is its place in the cell, and a bonded neighbour is any atom within about 1.3 times the sum of the covalent radii, which at a saddle can be a mere contact. Energies count from the surface before the step, with any arriving gas far away. An imaginary wavenumber is from DFT's curvature along a direction that the optimiser's model gave, so its size is a lower limit. Where a molecule has no bound empty level, its LUMO is a state of its box. A d band's centre is taken from 10 eV below the Fermi level to 5 eV above. The dipole is the whole cell's, and is positive where its positive end is on top. Positions are those of the molecule and the atoms that hold it, with the vacuum along +z."}, "known_errors": ["This method's transition states missed our check against measurements: r²SCAN+rVV10 put 18 of 19, mostly of small molecules on silicon and metals, lower against the gas than experiments do, and was off by 0.38 eV on average (76% of their mean size, or 3.7 decades in a rate at 250 °C), and rev-vdW-DF2 by 0.30 eV (59%). A second check judged r²SCAN+rVV10's mean errors by pass marks that we fixed beforehand. Its measurements are mostly of small molecules, and its desorptions mostly of weakly bound ones, near 200 K. The 55 free-energy barriers to desorption from metals were 22% off, mostly too high, which passes, but is no better than guessing one value for all (rev-vdW-DF2 was 30% off, mostly too low, and misses). Without Au and Ag r²SCAN+rVV10's error is 32%, which would miss. The 31 on bare oxides and graphite were 18% off, which passes (rev-vdW-DF2 was 29% off, and misses). The 20 prefactors of desorption were 1.5 decades off, mostly too high, which only just passes, but is no better than guessing one value for all. The 16 free-energy barriers to a first reaction on metals were 26% off, mostly too low, which misses (rev-vdW-DF2 was 26% off, mostly too low, and misses). The 14 free-energy barriers to a layer's decomposition on metals were 51% off, mostly too high, which misses, and is no better than guessing one value for all (rev-vdW-DF2 was 50% off, and misses). The worst was four times too high, in a perfect layer that left its fragments no free site, and 3 more layers gave no value. The 10 chances that a precursor reacts at a collision were 4.2 decades off, too high in 8, which misses, and is no better than guessing one value for all (rev-vdW-DF2 was 4.0 decades off, too high in 8, and misses). About half of those references are our estimates from the dose that saturates a face, whereas the calculation is for its best site. The 12 chances that H₂ or CH₄ reacts at a collision with a metal were 1.6 decades off, too high in 12, which passes (rev-vdW-DF2 was 1.0 decades off, too high in 10, and passes). The 43 full layers' densities were 27% off, which misses. On metals the outcome was right for 42 of 43 molecules that react on heating, and 18 of 27 that leave whole, which misses. Another 5 of its slowest cases hadn't ended. No rate was checked for a precursor of Mo, Ru or Hf, on a native oxide, or for any precursor on a layer.", "In r²SCAN+rVV10, 39 bound states moved by 0.02 eV on average (1% of the binding), and by 0.2 eV at most. The tops of 34 fastest reactions moved by 0.11 eV (11% of the barrier): four were lower by 0.1 to 0.5 eV, and three were higher, the worst by 0.8 and 1.2 eV. Once a slower reaction's top fell by 0.5 eV, which made it the fastest. Both searches share their potentials and their rules for sites, so they can miss the same path.", "Outside the rates, energies are electronic ones, extrapolated to no smearing, with no zero-point, thermal or entropy terms and no spin–orbit coupling. They hold for this slab and coverage, and the slab's size wasn't varied for this case.", "The face is one ideal slab, without steps, defects or impurities other than any that its description names, and it carries one such molecule in each cell.", "These are calculated steps on ideal slabs, and no forecast of whether or where a film grows, even where the methods agree. A rule that we built on such steps called 22 of 50 published cases of selective deposition rightly (44%), where always saying “no selectivity” gets 25."], "doubts": ["Some of these results are doubtful; see the notes after them."], "binding": {"value": {"quantity": "adsorption energy, which is negative where it binds. With its sign turned it's the barrier to desorption, if none lies in the way of adsorption", "eV": {"r²SCAN+rVV10": -2.34, "optB88-vdW": -1.59, "rev-vdW-DF2": -1.89, "RPBE": 0.66}, "agreement": "The slab's 3 methods with dispersion agree on the sign, and span 0.75 eV, or 32% of r²SCAN+rVV10's value. RPBE, without dispersion, has the opposite sign to r²SCAN+rVV10."}, "relaxed_poses_above_the_lowest_in_r²SCAN+rVV10_eV": "0.00 (it reacted), 0.63 (it reacted), 0.85 (it reacted), 1.09 (it reacted), 1.17, 1.34, 1.35. These are the relaxations' own energies, before any search for a lower magnetic state.", "held_by": "4 bonds between its C and the face's W, 4 bonds between its Cl and the face's W, 3 bonds between its Hf and the face's W and 1 bond between its H and the face's W", "shortest_distances_Å": {"its C to the face's W": 2.22, "its Cl to the face's W": 2.51, "its Hf to the face's W": 3.09}, "its_most_stretched_bond": "Hf–C, by 23%", "states": {"the surface alone": {"bonded_neighbours_Å": {"W52": "10 W at 2.68 to 3.16", "W64": "10 W at 2.68 to 3.16"}, "bader_charges_e": {"W52": -0.06, "W64": -0.06}, "work_function_eV": 4.99, "d_band_centres_from_the_fermi_level_eV": {"W52": -0.2, "W64": -0.2}, "dipole_e_Å": 0.06}, "the free molecule": {"bonded_neighbours_Å": {"Hf65": "Cl87 2.40, Cl86 2.40, 10 C at 2.48 to 2.53", "C67": "H72 1.08, C68 1.41, C66 1.41, Hf65 2.52", "Cl86": "Hf65 2.40"}, "bader_charges_e": {"Hf65": 2.25, "C67": -0.12, "Cl86": -0.67}, "homo_lumo_gap_eV": {"r²SCAN+rVV10": 3.87}}, "the bound molecule": {"bonded_neighbours_Å": {"W52": "Cl86 2.51, 10 W at 2.65 to 3.26, Hf65 3.09", "W64": "C67 2.22, C68 2.32, 10 W at 2.70 to 3.22, Hf65 3.25", "Hf65": "9 C at 2.39 to 2.84, Cl87 2.58, Cl86 2.74, W52 3.09, W64 3.25, W49 3.33", "C67": "H72 1.21, C66 1.47, C68 1.53, W64 2.22, W60 2.37", "Cl86": "W52 2.51, W51 2.56, Hf65 2.74"}, "bader_charges_e": {"W52": 0.0, "W64": 0.23, "Hf65": 1.93, "C67": -0.43, "Cl86": -0.69, "sum over the atoms from the gas": -1.36}, "work_function_eV": 3.46, "dipole_e_Å": 1.01}}, "vibrations": {"method": "r²SCAN+rVV10, harmonic, with imaginary wavenumbers written as negative", "moving_atoms": "C10H10Cl2Hf", "zero_point_energy_less_the_reactants_eV": -0.25, "wavenumbers_per_cm": [3246, 3235, 3228, 3220, 3209, 3204, 3199, 3191, 1773, 1486, 1472, 1462, 1452, 1398, 1394, 1379, 1304, 1284, 1234, 1151, 1114, 1095, 1086, 1083, 1080, 1056, 1041, 1028, 1015, 934, 931, 900, 900, 888, 861, 855, 840, 838, 829, 824, 810, 770, 759, 705, 619, 615, 559, 488, 366, 302, 292, 281, 270, 262, 249, 239, 220, 214, 181, 168, 140, 131, 120, 103, 85, 72, 57, 44, 32]}, "positions_Å": "W49 3.68 5.14 12.72; W51 5.47 0.01 12.68; W52 4.56 2.64 12.68; W60 -0.88 2.56 12.73; W61 0.89 5.22 12.65; W63 2.70 -0.03 12.69; W64 1.84 2.53 12.68; Hf65 3.35 3.27 15.46; C66 0.73 2.81 15.82; C67 0.63 2.15 14.51; C68 1.75 1.12 14.52; C69 2.33 1.16 15.88; C70 1.56 2.08 16.65; H71 0.06 3.61 16.12; H72 -0.46 1.62 14.41; H73 1.37 -0.03 14.24; H74 2.95 0.37 16.28; H75 1.65 2.23 17.72; C76 4.62 5.15 16.55; C77 3.61 4.79 17.48; C78 3.90 3.50 17.96; C79 5.07 3.04 17.31; C80 5.52 4.06 16.44; H81 4.69 6.07 15.99; H82 2.77 5.41 17.77; H83 3.35 2.96 18.71; H84 5.54 2.08 17.47; H85 6.39 4.03 15.80; Cl86 5.28 1.45 14.78; Cl87 2.16 5.47 14.82"}, "reactions": [{"sort": "scission of its Hf–Cl bond", "equation": "HfCp₂Cl₂ → Hf(C₅H₅)₂Cl* + Cl*", "reacting_bonds": {"where_the_path's_search_began": "over one W atom", "bonds_to_break": ["Hf65–Cl86"], "pairs_that_the_search_drew_together": ["Hf65–W53", "Cl86–W53"]}, "outcome": "No barrier was found along this path. DFT followed it downhill to the reacted state. It starts 0.57 eV below the reactants apart, with the gas's nearest atom 3.6 Å from one of the surface's. The product has a lower form, which a learned potential found and DFT relaxed, and the way to it wasn't calculated. The reaction energy is that form's.", "values": [{"quantity": "reaction energy with all the products on the surface, from the reactants apart", "eV": {"r²SCAN+rVV10": -2.8, "optB88-vdW": -2.14, "rev-vdW-DF2": -2.36, "RPBE": 0.1}, "agreement": "The slab's 3 methods with dispersion agree on the sign, and span 0.66 eV, or 24% of r²SCAN+rVV10's value. RPBE, without dispersion, has the opposite sign to r²SCAN+rVV10."}], "states": [{"state": "the path's start", "is": "no minimum, but the point from which DFT's free relaxation began, as the potential's search placed it", "energy_eV": -0.57, "lengths_Å": {"Hf65–Cl86": 2.4, "Hf65–W53": 5.14, "Cl86–W53": 5.1}}, {"state": "the path's end", "is": "a minimum", "energy_eV": -2.64, "lengths_Å": {"Hf65–Cl86": 3.77, "Hf65–W53": 2.94, "Cl86–W53": 5.37}, "bonded_neighbours_Å": {"W53": "Cl87 2.57, 10 W at 2.67 to 3.22, Hf65 2.94", "Hf65": "10 C at 2.44 to 2.58, Cl87 2.69, W53 2.94, W52 3.14, W49 3.30, W56 3.39", "Cl86": "W51 2.49, W63 2.52, W52 2.64"}, "bader_charges_e": {"W53": -0.03, "Hf65": 1.83, "Cl86": -0.68, "sum over the atoms from the gas": -0.85}, "work_function_eV": 3.31, "dipole_e_Å": 1.11, "other_bonds_since_the_reactants": "W49–Hf65, W49–C79, W49–H84, W51–Cl86, W52–Hf65, W52–Cl86, W53–Cl87, W54–Cl87 and 5 more formed"}, {"state": "the settled product", "bonded_neighbours_Å": {"W53": "Cl87 2.53, 10 W at 2.67 to 3.24, Hf65 3.01", "Hf65": "10 C at 2.43 to 2.58, Cl87 2.67, W53 3.01, W52 3.09, W56 3.32, W49 3.34", "Cl86": "W63 2.50, W51 2.60, W62 2.61"}, "bader_charges_e": {"W53": 0.0, "Hf65": 1.81, "Cl86": -0.67}, "work_function_eV": 3.34, "dipole_e_Å": 1.09}], "positions_Å": {"the settled product": "W49 3.64 5.12 12.73; W51 5.51 -0.03 12.66; W53 6.45 5.20 12.65; W54 5.46 7.76 12.70; W56 7.28 2.62 12.78; W62 10.98 7.71 12.68; W63 2.69 0.04 12.67; Hf65 5.52 3.99 15.25; C66 6.48 2.67 17.22; C67 6.65 1.89 16.07; C68 7.56 2.58 15.21; C69 7.98 3.76 15.88; C70 7.27 3.85 17.09; H71 5.86 2.43 18.07; H72 6.19 0.94 15.85; H73 8.23 2.01 14.47; H74 8.68 4.48 15.49; H75 7.35 4.65 17.81; C76 3.66 3.49 16.93; C77 4.16 4.77 17.30; C78 3.90 5.66 16.25; C79 3.29 4.94 15.19; C80 3.09 3.58 15.66; H81 3.68 2.60 17.54; H82 4.65 5.01 18.23; H83 4.14 6.71 16.22; H84 2.59 5.46 14.46; H85 2.55 2.80 15.15; Cl86 3.99 -0.88 14.60; Cl87 6.47 6.45 14.85"}}, {"sort": "scission of one of its C–H bonds", "equation": "HfCp₂Cl₂ → HfC₁₀H₈Cl* + H* + H* + Cl*, in which further bonds part too", "reacting_bonds": {"where_the_path's_search_began": "at a C bonded to two C, one H and one Hf, with the molecule's H brought to a W atom bonded to ten W, and its C to a W atom bonded to ten W", "bonds_to_break": ["C68–H73"], "pairs_that_the_search_drew_together": ["H73–W63", "C68–W64"]}, "outcome": "Two saddles were found on the path. The product has a lower form, which a learned potential found and DFT relaxed, and the way to it wasn't calculated. The reaction energy is that form's.", "doubts": ["Some of these results are doubtful; see the notes after them."], "values": [{"quantity": "barrier, from the bound molecule to the highest saddle", "eV": {"r²SCAN+rVV10": 0.01, "optB88-vdW": 0.05, "rev-vdW-DF2": 0.02, "RPBE": 0.04}, "agreement": "The slab's 3 methods with dispersion span 0.04 eV."}, {"quantity": "energy of the highest saddle, from the reactants apart", "eV": {"r²SCAN+rVV10": -2.33, "optB88-vdW": -1.54, "rev-vdW-DF2": -1.87, "RPBE": 0.7}, "agreement": "The slab's 3 methods with dispersion agree on the sign, and span 0.79 eV, or 34% of r²SCAN+rVV10's value. RPBE, without dispersion, has the opposite sign to r²SCAN+rVV10."}, {"quantity": "largest rise to a saddle on the path itself, between the two states that give it in r²SCAN+rVV10", "definition": "The energy of saddle 1 less that of intermediate 1. It's the path's largest rise from a minimum to a later saddle. It isn't that of the equation as written, since other bonds have changed too (in intermediate 1, W55–H72, W59–H72, W60–C67, W60–H72 and W64–C67 formed, and C67–H72 parted).", "eV": {"r²SCAN+rVV10": 2.47, "optB88-vdW": 2.25, "rev-vdW-DF2": 2.26, "RPBE": 2.27}, "agreement": "The slab's 3 methods with dispersion span 0.22 eV, or 9% of r²SCAN+rVV10's value."}, {"quantity": "reaction energy with all the products on the surface, from the reactants apart", "eV": {"r²SCAN+rVV10": -6.07, "optB88-vdW": -4.96, "rev-vdW-DF2": -5.3, "RPBE": -2.74}, "agreement": "The slab's 3 methods with dispersion agree on the sign, and span 1.11 eV, or 18% of r²SCAN+rVV10's value. RPBE, without dispersion, has the same sign as r²SCAN+rVV10."}], "notes": ["Where two minima follow each other on the path, the saddle between them wasn't located. They can differ in conformation or in bonding.", "In the potential, 1 of the 20 paths that were found reached the product with no saddle."], "states": [{"state": "saddle 1", "is": "a saddle", "energy_eV": -2.33, "lengths_Å": {"C68–H73": 1.24, "H73–W63": 2.04, "C68–W64": 2.31}, "imaginary_wavenumber_per_cm": 44, "bonded_neighbours_Å": {"W63": "H73 2.04, C68 2.34, 10 W at 2.70 to 3.25", "W64": "C67 2.22, C68 2.31, 10 W at 2.70 to 3.23, Hf65 3.27", "C68": "H73 1.24, C69 1.48, C67 1.53, W64 2.31, W63 2.34", "H73": "C68 1.24, W63 2.04"}, "bader_charges_e": {"W63": 0.18, "W64": 0.24, "C68": -0.47, "H73": -0.07, "sum over the atoms from the gas": -1.38}, "work_function_eV": 3.45, "dipole_e_Å": 1.02, "other_bonds_since_the_reactants": "W49–Hf65, W49–Cl87, W51–Cl86, W52–Hf65, W52–Cl86, W56–Cl86, W60–C67, W60–H72 and 3 more formed, and Hf65–C67 parted"}, {"state": "the settled product", "bonded_neighbours_Å": {"W63": "C68 2.20, 10 W at 2.69 to 3.17", "W64": "C68 2.31, C67 2.36, 10 W at 2.68 to 3.19, Hf65 2.76", "C68": "C69 1.45, C67 1.51, W63 2.20, W64 2.31, W59 2.41, Hf65 2.60", "H73": "W54 1.91, W53 2.02, W58 2.08"}, "bader_charges_e": {"W63": 0.28, "W64": 0.02, "C68": -0.7, "H73": -0.5}, "work_function_eV": 3.5, "dipole_e_Å": 0.99}], "notes_on_the_results": {"doubts": ["C68–H73 parted between the path's start and intermediate 1, where no saddle was located, so the saddles given are those of other parts of the step.", "By intermediate 1, W55–H72, W59–H72, W60–C67, W60–H72 and W64–C67 formed, and C67–H72 parted too. The energies include that.", "By intermediate 2, W49–Hf65, W51–Cl86, W52–Hf65, W52–Cl86, W56–Cl86 and W64–Hf65 formed, and Hf65–Cl86 parted too. The energies include that.", "By the path's end, W54–H72, W59–C67 and W61–Hf65 formed too. The energies include that.", "At saddle 1 none of the step's own bonds is clearly forming or breaking: each is either well beyond a bond's length or little changed by the unstable mode, in which Cl86 moves most. So it's either a very loose saddle or that of another motion on the way, such as a group's turning. Values that rest on it are this path's, and a better path may lie lower."]}}], "other_sorts_that_were_searched": [{"sort": "scission of its Hf–C₅H₅ bond", "equation": "HfCp₂Cl₂ → Hf(C₅H₅)Cl₂* + C₅H₅*", "outcome": "The potential ranked it behind those above, so DFT didn't follow it."}], "rates": {"about": "Rates are by transition-state theory, from each named method's energies on r²SCAN+rVV10's structures, with a value for each temperature. The spread is the range of the methods' logarithms. rev-vdW-DF2 and optB88-vdW are close kin, so their agreement shows little. Gases are ideal, with their translation, rigid rotation, symmetry number and spin. Calculated vibrations are r²SCAN+rVV10's harmonic ones, of the whole molecule and of the surface's light atoms that it engages. A small imaginary one counts as real, and any under 50 cm⁻¹ is raised to that. Estimated vibrations come from a rule of ours, which turns a gas's rigid motions into soft vibrations and is fitted to calculated ones, so their prefactors are only typical ones. On 919 calculated states, most of them outside that fit, it misses the free energy's thermal part by 12% on average (about 13-fold in a rate at 280 °C), and by far more with bulky ligands, so it's shifted to match a like calculated state where there is one. Every site is taken to cover 0.2 nm², to match the calculated one, to ignore its neighbours and to trap each molecule that strikes it while it's empty. Desorption follows from that by detailed balance. “At once” marks a constant over kT/h, about 10¹³ s⁻¹, where this theory fails and no spread is given. A reaction's rate is how fast an unreacted site is converted for good, if that were its only reaction. A product can fall back until its by-product leaves, or until a further step uses it up, which is assumed to take a second. Only the time that a site spends unreacted is counted, so a rate can exceed that step's. A reaction with no barrier, whose product lies below the bound molecule, is taken straight from the gas, with no wait as that molecule, so its rate is an upper limit. An H atom that splits off an arriving molecule on a metal is assumed not to return. The rate includes the wait for a molecule, so it can't exceed the collisions, and methods that all reach that limit may still differ on the barrier. Tunnelling, other conformers and a weakly bound molecule's free gliding are left out, so the spread isn't the whole error. These are single steps on an ideal face, and not rates of growth.", "celsius": [150, 250, 350, 450], "gas_pressure_Pa": 10, "log10_collisions_with_a_site_per_second": [4.1, 4.1, 4.0, 4.0], "the_whole_molecule": {"vibrations": "calculated", "entropy_of_adsorption_J_per_mol_K_at_250_C_and_1_bar": -209, "desorption": {"log10_prefactor_per_second_at_250_C": 18.8, "arrhenius_activation_energy_eV_at_250_C": {"r²SCAN+rVV10": 2.49, "rev-vdW-DF2": 2.04, "optB88-vdW": 1.74}, "log10_rate_constant_per_second": {"r²SCAN+rVV10": [-10.9, -5.2, -1.4, 1.4], "rev-vdW-DF2": [-5.5, -0.9, 2.3, 4.5], "optB88-vdW": [-2.0, 2.0, 4.7, 6.6], "spread": [8.9, 7.2, 6.1, 5.2]}}, "log10_share_of_sites_taken_if_it_did_not_react": {"r²SCAN+rVV10": [0.0, 0.0, 0.0, 0.0], "rev-vdW-DF2": [0.0, 0.0, 0.0, -0.6], "optB88-vdW": [0.0, 0.0, -0.7, -2.6], "spread": [0.0, 0.0, 0.7, 2.6]}}, "reactions": [{"equation": "HfCp₂Cl₂ → Hf(C₅H₅)₂Cl* + Cl*", "note": "No barrier was found on the path to its product, so its rate is an upper limit.", "vibrations": "calculated", "log10_chance_that_a_colliding_molecule_reacts_before_it_leaves": {"r²SCAN+rVV10": [0.0, 0.0, 0.0, 0.0], "rev-vdW-DF2": [0.0, 0.0, -0.1, -2.0], "optB88-vdW": [0.0, 0.0, -1.1, -3.5], "spread": [0.0, 0.0, 1.1, 3.5]}, "log10_rate_per_site_per_second_if_it_were_the_only_reaction": {"r²SCAN+rVV10": [4.1, 4.1, 4.0, 4.0], "rev-vdW-DF2": [4.1, 4.1, 4.0, 2.1], "optB88-vdW": [4.1, 4.1, 2.9, 0.5], "spread": [0.0, 0.0, 1.1, 3.5]}}, {"equation": "HfCp₂Cl₂ → HfC₁₀H₈Cl* + H* + H* + Cl*, in which further bonds part too", "vibrations": "calculated and estimated", "over_its_transition_state_from_the_bound_molecule": {"log10_prefactor_per_second_at_250_C": 13.1, "arrhenius_activation_energy_eV_at_250_C": {"r²SCAN+rVV10": 0.06, "rev-vdW-DF2": 0.06, "optB88-vdW": 0.1}, "log10_rate_constant_per_second": {"r²SCAN+rVV10": [12.5, 12.6, 12.7, 12.7], "rev-vdW-DF2": [12.4, 12.5, 12.6, 12.7], "optB88-vdW": [11.9, 12.2, 12.3, 12.4], "spread": [0.6, 0.4, 0.4, 0.3]}}, "log10_reverse_rate_constant_per_second": {"r²SCAN+rVV10": [-31.8, -23.2, -17.4, -13.1], "rev-vdW-DF2": [-28.1, -20.2, -14.8, -11.0], "optB88-vdW": [-28.0, -20.1, -14.8, -10.9], "spread": [3.8, 3.1, 2.6, 2.2]}, "log10_chance_that_a_colliding_molecule_reacts_before_it_leaves": {"r²SCAN+rVV10": [0.0, 0.0, 0.0, 0.0], "rev-vdW-DF2": [0.0, 0.0, 0.0, 0.0], "optB88-vdW": [0.0, 0.0, 0.0, 0.0], "spread": [0.0, 0.0, 0.0, 0.0]}, "log10_rate_per_site_per_second_if_it_were_the_only_reaction": {"r²SCAN+rVV10": [4.1, 4.1, 4.0, 4.0], "rev-vdW-DF2": [4.1, 4.1, 4.0, 4.0], "optB88-vdW": [4.1, 4.1, 4.0, 4.0], "spread": [0.0, 0.0, 0.0, 0.0]}}]}, "notes_on_the_results": {"doubts": ["The bound molecule has a bond far longer than in the gas (Hf–C, by 23%), so it's only loosely called whole."]}, "run_times": ["placing of the adsorbate's starts, by geometry alone: 4 s on 4 vCPUs (Intel Xeon).", "relaxations with a learned potential, and not DFT, 2 runs (87 atoms): 2 to 55 s each on one shared H100.", "anneals by molecular dynamics, and relaxations with a learned potential, and not DFT, 3 runs (87 atoms): 19 to 40 s each on one shared H100.", "search for poses with the learned potential PET-MAD-S 1.6.0 and D3 (87 atoms): 604 s on 16 vCPUs (Intel Xeon).", "r²SCAN+rVV10 relaxation, with the learned potential PET-MAD choosing the steps, 10 runs (64 to 87 atoms): 89 to 1,393 s each on 16 vCPUs (AMD EPYC).", "r²SCAN+rVV10 single point, with a search for lower electronic states, 12 runs (64 to 87 atoms): 486 to 1,201 s each on 16 vCPUs (AMD EPYC).", "r²SCAN+rVV10 relaxation of a molecule in the DFT code, with the learned potential PET-MAD choosing the steps (23 atoms): 28 s on 16 vCPUs (AMD EPYC).", "r²SCAN+rVV10 single point of a molecule in the DFT code, with a search for lower electronic states (23 atoms): 35 s on 16 vCPUs (AMD EPYC).", "search for the step's paths with the learned potential PET-MAD and D3(BJ), 3 runs (87 atoms): 2,160 to 6,751 s each on 16 vCPUs (AMD EPYC, Intel Xeon).", "r²SCAN+rVV10 search for saddles and their ends in the DFT code, with the learned potential PET-MAD choosing the steps, 2 runs (87 atoms): 3,938 to 5,630 s each on 16 vCPUs (AMD EPYC).", "rev-vdW-DF2 single point, with a search for lower electronic states, 5 runs (64 to 87 atoms): 253 to 540 s each on 16 vCPUs (AMD EPYC).", "optB88-vdW single point, with a search for lower electronic states, 5 runs (64 to 87 atoms): 310 to 718 s each on 16 vCPUs (AMD EPYC).", "RPBE single point, with a search for lower electronic states, 5 runs (64 to 87 atoms): 242 to 667 s each on 16 vCPUs (AMD EPYC).", "rev-vdW-DF2 single point of a molecule in the DFT code, with a search for lower electronic states (23 atoms): 33 s on 16 vCPUs (AMD EPYC).", "optB88-vdW single point of a molecule in the DFT code, with a search for lower electronic states (23 atoms): 31 s on 16 vCPUs (AMD EPYC).", "RPBE single point of a molecule in the DFT code, with a search for lower electronic states (23 atoms): 21 s on 16 vCPUs (AMD EPYC).", "r²SCAN+rVV10 search for saddles and their ends in the DFT code, with the learned potential PET-MAD choosing the steps (87 atoms): 322 s on one H200.", "r²SCAN+rVV10 search for saddles and their ends in the DFT code, with the learned potential PET-MAD choosing the steps (87 atoms): 440 s on one H100.", "rev-vdW-DF2 single points on 4 structures in the DFT code, with a search for lower electronic states (87 atoms): 1,449 s on 16 vCPUs (AMD EPYC).", "optB88-vdW single points on 4 structures in the DFT code, with a search for lower electronic states (87 atoms): 1,957 s on 16 vCPUs (AMD EPYC).", "RPBE single points on 4 structures in the DFT code, with a search for lower electronic states (87 atoms): 1,848 s on 16 vCPUs (AMD EPYC).", "r²SCAN+rVV10 force constants by finite differences in the DFT code, 5 runs (23 to 87 atoms): 1,054 to 4,525 s each on 16 vCPUs (AMD EPYC)."]}